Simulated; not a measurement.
{"formula": "ScTi2Cu6", "space_group": "R-3m", "property": "plasma frequency and Fermi velocity", "method": {"name": "r²SCAN", "program": "The DFT code and BoltzTraP2 26.3.1", "known_error": "In our tests on 28 metals, its plasma frequencies missed the measured ones by 13% in the median and were mostly too high, most of all in the magnets Fe and FeSn, at 1.7 and 2.6 times the measured."}, "notes": ["BoltzTraP2 interpolated the bands from 670 irreducible k-points. The sums over the Fermi surface are at 300 K, without spin–orbit coupling. The plasma frequency is Drude's, unscreened. All electrons are taken to have one mean free path λ, which isn't calculated. Correlations that make electrons heavier are left out.", "These are the figures of the magnetic order that is given, and can change much with that order.", "The remaining notes are on the crystal's structure and ground state.", "r²SCAN can give a metal moments that are too large, or that the real one lacks, and can choose the wrong order."], "structure": {"cell": {"a": 7.324, "c": 7.952}, "sites": [["Sc", "3a", 0, 0, 0], ["Ti", "6c", 0, 0, 0.3443], ["Cu", "18g", 0.3333, 0, 0.5]], "relaxed_in": "r²SCAN", "starting_structure": "a calculated one from the Alexandria database"}, "values": {"plasma_frequency_eV": 3.68, "rms_fermi_velocity_1e5_m_per_s": 3.21, "resistivity_times_mean_free_path_1e-16_ohm_m2": 13.4, "lowest_plasma_frequency_eV": 3.64, "highest_plasma_frequency_eV": 3.77, "resistivity_times_mean_free_path_along_best_axis_1e-16_ohm_m2": 13.2, "resistivity_times_mean_free_path_along_worst_axis_1e-16_ohm_m2": 13.9}, "ground_state": {"method": "r²SCAN", "program": "dft", "energy_above_hull_meV_per_atom": 76, "magnetic_order": "antiferromagnetic"}, "notes_on_the_results": {"notes": ["The plasma frequency is 3.64 eV in the ab plane and 3.77 along c, with a root mean square of 3.68. On their own k-mesh, these sums have 0.69 states per eV and atom at the Fermi level.", "The resistivity times λ is 13.2 × 10⁻¹⁶ Ω m² in the ab plane and 13.9 along c, with a harmonic mean of 13.4."]}, "run_times": {"this_property": ["r²SCAN single point with band energies, 12 runs (18 atoms, 500 k-points, spin-polarised): from 32 s (bands at 44 k-points) to 2.0 min (bands at 223 k-points) on 16 vCPUs, summing to 13 min.", "BoltzTraP2, band interpolation and Boltzmann transport, 4 runs (18 atoms, 16 bands): from 5 s (264 irreducible k-points) to 7 s (670 irreducible k-points) on 4 vCPUs, summing to 25 s.", "Together these used 3.5 vCPU-hours."]}}